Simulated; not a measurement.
{"formula": "K3CuTe2", "space_group": "R-3c", "property": "band gap", "method": {"name": "HSE06, without phonons or spin–orbit coupling, but for the values that name the coupling", "program": "dft", "known_error": "In our tests on 80 compounds of Cu or Ag, HSE06 missed the measured gap by 0.35 eV on average, and was usually too narrow."}, "notes": ["The change that spin–orbit coupling makes to the gap is from HSE06 made self-consistent with it.", "Coordinates of k are in the reciprocal axes of the conventional cell."], "values": {"band_gap_eV": 2.92, "gap_type": "indirect", "valence_top_at": "zone-boundary point k = (0, 0.5, 1)", "conduction_bottom_at": "Γ", "least_direct_gap_eV": 3.16, "least_direct_gap_at": "Γ", "band_gap_with_spin_orbit_eV": 2.78, "least_direct_gap_with_spin_orbit_eV": 2.97}, "structure": {"cell": {"a": 9.38, "c": 18.767}, "sites": [["K", "18e", 0.2879, 0, 0.25], ["Cu", "6b", 0, 0, 0], ["Te", "12c", 0, 0, 0.1289]], "relaxed_in": "r²SCAN+rVV10", "starting_structure": "a calculated one, made by putting other elements into a structure from the Materials Project or the Crystallography Open Database and relaxing it with the learned potential PET-OMat"}, "ground_state": {"method": "r²SCAN+rVV10", "program": "dft", "energy_above_hull_meV_per_atom": 58, "band_gap_eV": 2.33, "band_gap_with_spin_orbit_eV": 2.22, "magnetic_order": "none"}, "run_times": {"this_property": ["HSE06 single point with band energies, 2 runs (12 atoms): 26 s (3×3×3 k-mesh, bands at 3 k-points) and 28 s (9 k-points, bands at 2 k-points) on 16 vCPUs (Intel Xeon).", "HSE06+SOC single point with band energies (12 atoms, 9 k-points, bands at 2 k-points): 50 s on 32 vCPUs (AMD EPYC).", "Together these used 41 vCPU-minutes."]}}